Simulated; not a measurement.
{"formula": "C12H26N6O8", "space_group": "P-1", "property": "spin–orbit splittings at the band edges", "method": {"name": "r²SCAN with spin–orbit coupling", "program": "dft", "known_error": "In our tests on 11 semiconductors with no atom heavier than tellurium, r²SCAN's split-off energies were typically 5% under the measured ones (in Carrier and Wei, arXiv:cond-mat/0403409), while its gaps are usually too narrow, and its spin splittings have had only one test against measurement (Sakano et al., arXiv:1205.3005)."}, "notes": ["The bands, and so the gap, were made self-consistent with spin–orbit coupling, with no atom moved.", "The crystal has an inversion, which with time reversal keeps every level twofold, so no band's spins are split.", "Coordinates of k are in the reciprocal axes of the conventional cell.", "The remaining notes are on the crystal's structure and ground state.", "The gap in r²SCAN+rVV10 is typically 20 to 30% too narrow, by our tests."], "values": {"r²SCAN_gap_without_the_coupling_eV": 5.42, "r²SCAN_gap_with_the_coupling_eV": 5.42, "valence_top_at": "zone-boundary point k = (0.5, −0.5, 0)", "conduction_bottom_at": "near k = (−0.25, 0.17, 0.42)", "valence_spin_splitting_meV": 0, "valence_spin_splitting_coefficient_α_eV_Å": 0, "conduction_spin_splitting_meV": 0, "conduction_spin_splitting_coefficient_α_eV_Å": 0}, "structure": {"cell": {"a": 5.148, "b": 8.395, "c": 10.341, "alpha": 69.65, "beta": 76.22, "gamma": 88.8}, "sites": [["C", "2i", 0.0251, 0.717, 0.1559], ["C", "2i", 0.0442, 0.5316, 0.2416], ["C", "2i", 0.1359, 0.2475, 0.9538], ["C", "2i", 0.2336, 0.5258, 0.3346], ["C", "2i", 0.2588, 0.3554, 0.4427], ["C", "2i", 0.3924, 0.8822, 0.7424], ["H", "1a", 0, 0, 0], ["H", "1h", 0.5, 0.5, 0.5], ["H", "2i", 0.0621, 0.2145, 0.7726], ["H", "2i", 0.1196, 0.4611, 0.1706], ["H", "2i", 0.1532, 0.5267, 0.6922], ["H", "2i", 0.119, 0.814, 0.6506], ["H", "2i", 0.1754, 0.6133, 0.3926], ["H", "2i", 0.2264, 0.7782, 0.1007], ["H", "2i", 0.2186, 0.0278, 0.5847], ["H", "2i", 0.2883, 0.6257, 0.8496], ["H", "2i", 0.3339, 0.0073, 0.1958], ["H", "2i", 0.4348, 0.5743, 0.2675], ["H", "2i", 0.4535, 0.8722, 0.3395], ["H", "2i", 0.4677, 0.2914, 0.0977], ["O", "2i", 0.1314, 0.2249, 0.4568], ["O", "2i", 0.136, 0.0894, 0.0321], ["O", "2i", 0.2624, 0.3631, 0.9663], ["O", "2i", 0.4208, 0.3558, 0.5215], ["N", "2i", 0.2362, 0.9082, 0.6528], ["N", "2i", 0.4035, 0.7286, 0.8373], ["N", "2i", 0.4585, 0.9868, 0.2618]], "relaxed_in": "r²SCAN+rVV10", "starting_structure": "a measured one from the Crystallography Open Database"}, "ground_state": {"method": "r²SCAN+rVV10", "program": "dft", "energy_above_hull_meV_per_atom": 77, "magnetic_order": "none"}, "notes_on_the_results": {"notes": ["Without the coupling, neither edge is a threefold level that lies clear of the other bands, so no split-off energy is given.", "The remaining notes are on the crystal's structure and ground state.", "Its volume ends 5% smaller than in the measured structure from which it began. The calculation leaves out thermal and zero-point expansion."]}, "run_times": {"this_property": ["r²SCAN single point, 2 runs (52 atoms): 9 s (36 k-points) and 16 s (112 k-points) on 16 vCPUs (AMD EPYC).", "r²SCAN single point with band energies, 2 runs (52 atoms, 36 k-points): 12 s (bands at 55 k-points) and 23 s (bands at 114 k-points) on 16 vCPUs (AMD EPYC).", "r²SCAN+SOC single point with band energies (52 atoms, 36 k-points, with a search for the band edges over many further k-points): 23 s on 16 vCPUs (AMD EPYC).", "Together these used 22 vCPU-minutes."]}}